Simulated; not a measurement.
{"title": "As in place of Si, by its depth in Si(001)-2×1, strained by +3.0% in its plane", "sort": "surface segregation", "process": "epitaxy on Si from the vapour, or its doping, pretreatment or contamination", "equation": "As (deep) + Si (shallow) → As (shallow) + Si (deep)", "surface": "Si(001)-2×1, strained by +3.0% in its plane: rows of dimers, eight to a cell. It is clean.", "series": [{"series": "surface segregation, as the strain changes (dopant: As; crystal: Si; face: (001)-2×1; cover: none)", "what_changes": "the strain", "here": "strained by +3.0% in its plane"}, {"series": "surface segregation, as the dopant changes (crystal: Si; face: (001)-2×1; cover: none; strain: strained by +3.0% in its plane)", "what_changes": "the dopant", "here": "As"}, {"series": "surface segregation, as the cover changes (dopant: As; crystal: Si; face: (001)-2×1; strain: strained by +3.0% in its plane)", "what_changes": "the cover", "here": "none"}], "method": {"slab": "The slab has 14 atomic layers, and was built, before its strain, at the bulk's r²SCAN+rVV10 lattice constants. Its lowest two layers are held, as is the underside's ending of H. The top's reconstruction and cover were chosen, and weren't tested against others. The dopant was relaxed from the lattice's sites. No other form, such as an interstitial, was searched for. For this record DFT relaxed all but the 64 held atoms of the slab's 256 (Si₂₂₃AsH₃₂), in a periodic cell of 15.84 by 15.84 Å at 90° (2.51 nm²) that is 30 Å high. Any DFT that went into making the slab beforehand, as for its lattice constants, was done in our DFT code, another plane-wave PAW code.", "dft": "Plane-wave PAW DFT in VASP 6.6.1, with a cutoff of 500 eV, the single k-point (0.25, 0.25), Gaussian smearing of 0.02 eV and a dipole correction. The PAW datasets are VASP's As_d, H_GW and Si, whose projectors are applied in real space on slabs. Structures were converged on r²SCAN+rVV10's own forces, to 0.03 eV/Å unless a doubt says otherwise, by our optimiser, in which a learned potential only chooses the next point. Each energy is then a single point from a fresh start, with its total moment held at a whole number. Where a closed shell on a slab had orbitals that polarise easily, or a narrow gap, a start with opposed moments was tried too, and a triplet if that won, if the gap was narrow or, in r²SCAN+rVV10, if one atom had filled and empty levels close together. A molecule with a small gap was tried at other total moments. Other methods began from r²SCAN+rVV10's moments, and on a slab kept an open shell's total. The lowest state is given, and that search can miss a lower one. The values in HSE06-D3(BJ), rev-vdW-DF2 and RPBE are such single points on r²SCAN+rVV10's structures, and not those methods' own minima or saddles. RPBE has no dispersion term, so can put a state that dispersion binds, as it does a large adsorbed molecule, far too high. Short launches in RPBE start each run, seed its spins, and print the charges of r²SCAN+rVV10's orbitals, which they then hold still. Their energies and forces, of which VASP can warn, aren't used.", "search": "Each slab was relaxed by DFT from the built lattice, with no search for rebuilt forms, so a lower form may exist."}, "known_errors": ["This sort of step missed our check against measurements. Against 6 measured segregation enthalpies on Si(001) and Ge(001), r²SCAN+rVV10 was off by 0.29 eV on average (53% of their mean size), and too low in 4. On the same structures the error was 0.30 eV (53%) in HSE06-D3(BJ), 0.26 eV (47%) in rev-vdW-DF2, 0.28 eV (51%) in RPBE. Of 9 differences over 0.3 eV between those cases, r²SCAN+rVV10 had the right sign in 8, and was off by 0.39 eV (72%) on average. The references are all one laboratory's, from growth that may not have reached equilibrium, and no compound was checked. These checks, and any counts of repeated searches, are from calculations in our DFT code, another code. On our DFT code's structures for 81 cases, VASP's barriers and energies differed from that code's by a mean 0.016 eV in r²SCAN+rVV10 (1.4% of their mean size), by 0.009 eV or less in HSE06-D3(BJ) and RPBE (under 1%), and by 0.031 eV in rev-vdW-DF2 (3%). In the 38 quickest of 64 cases that were repeated whole, r²SCAN+rVV10's values differed by a median 0.013 eV (1%). But three of those searches ended with another path or site, and had values up to fourfold, or 1.5 eV, apart.", "In our DFT code, a finer k-mesh moved barriers and reaction energies by under 0.01 eV on average (under 1%), and by 0.17 eV at most.", "Segregation energies can depend more on the k-mesh than that average, where the dopant gives a carrier. A dopant can also give its carrier to the surface's own states, and its energy then needn't have levelled off by the deep reference's layer. Those tests were in our DFT code.", "Energies are electronic ones, extrapolated to no smearing, with no zero-point, thermal or entropy terms and no spin–orbit coupling. They hold for this slab and coverage, and the slab's size wasn't varied for this case."], "doubts": ["Some of these results are doubtful; see the notes after them."], "values": [{"quantity": "segregation energy to the top atomic layer", "definition": "The neutral slab's energy with the As atom there, less that with it in the ninth atomic layer, so it's negative where the shallower site is favoured. There is one As atom to 251 Å² of the face, so neither state is the dilute bulk's. A state whose carrier was spread out was also relaxed from the structure and moments of one in which it's trapped.", "eV": {"r²SCAN+rVV10": -1.26, "HSE06-D3(BJ)": null, "rev-vdW-DF2": -1.15, "RPBE": -1.18}, "agreement": "The slab's 2 methods with dispersion agree on the sign, and span 0.11 eV, or 9% of r²SCAN+rVV10's value. RPBE, without dispersion, has the same sign as r²SCAN+rVV10."}, {"quantity": "segregation energy to the second atomic layer", "definition": "As for the value before, at this site.", "eV": {"r²SCAN+rVV10": -0.35, "HSE06-D3(BJ)": null, "rev-vdW-DF2": -0.36, "RPBE": -0.37}, "agreement": "The slab's 2 methods with dispersion agree on the sign, and span 0.01 eV, or 3% of r²SCAN+rVV10's value. RPBE, without dispersion, has the same sign as r²SCAN+rVV10."}, {"quantity": "segregation energy to the third atomic layer (between the dimer rows)", "definition": "As for the value before, at this site.", "eV": {"r²SCAN+rVV10": -0.06, "HSE06-D3(BJ)": null, "rev-vdW-DF2": -0.08, "RPBE": -0.09}, "agreement": "The slab's 2 methods with dispersion agree on the sign, and span 0.02 eV. RPBE, without dispersion, has the same sign as r²SCAN+rVV10."}, {"quantity": "segregation energy to the third atomic layer (under a dimer row)", "definition": "As for the value before, at this site.", "eV": {"r²SCAN+rVV10": -0.33, "HSE06-D3(BJ)": null, "rev-vdW-DF2": -0.2, "RPBE": -0.2}, "agreement": "The slab's 2 methods with dispersion agree on the sign, and span 0.13 eV, or 39% of r²SCAN+rVV10's value. RPBE, without dispersion, has the same sign as r²SCAN+rVV10."}, {"quantity": "segregation energy to the fourth atomic layer (between the dimer rows)", "definition": "As for the value before, at this site.", "eV": {"r²SCAN+rVV10": -0.11, "HSE06-D3(BJ)": null, "rev-vdW-DF2": -0.12, "RPBE": -0.13}, "agreement": "The slab's 2 methods with dispersion agree on the sign, and span 0.01 eV, or 9% of r²SCAN+rVV10's value. RPBE, without dispersion, has the same sign as r²SCAN+rVV10."}, {"quantity": "segregation energy to the fourth atomic layer (under a dimer row)", "definition": "As for the value before, at this site.", "eV": {"r²SCAN+rVV10": -0.48, "HSE06-D3(BJ)": null, "rev-vdW-DF2": -0.4, "RPBE": -0.41}, "agreement": "The slab's 2 methods with dispersion agree on the sign, and span 0.08 eV, or 17% of r²SCAN+rVV10's value. RPBE, without dispersion, has the same sign as r²SCAN+rVV10."}, {"quantity": "segregation energy to the sixth atomic layer", "definition": "As for the value before, at this site.", "eV": {"r²SCAN+rVV10": -0.11, "HSE06-D3(BJ)": null, "rev-vdW-DF2": -0.09, "RPBE": -0.11}, "agreement": "The slab's 2 methods with dispersion agree on the sign, and span 0.02 eV, or 18% of r²SCAN+rVV10's value. RPBE, without dispersion, has the same sign as r²SCAN+rVV10."}], "notes": ["HSE06-D3(BJ) gave no energy for the state “As in the top atomic layer” and the state “As in the ninth atomic layer”. Its calculation crashed, or ran out of time or memory.", "HSE06-D3(BJ)'s values, and any that build on them, are less sure for the state “As in the third atomic layer (between the dimer rows)”, the state “As in the fourth atomic layer (between the dimer rows)”, the state “As in the fourth atomic layer (under a dimer row)” and the state “As in the sixth atomic layer”, where r²SCAN+rVV10's gap is under 0.3 eV, since exact exchange on so few k-points can open a false gap.", "HSE06-D3(BJ)'s exact exchange is on VASP's coarser grid (PRECFOCK = Fast). "], "states": {"about": "All of these are r²SCAN+rVV10's, unless a key names another method. An atom's number is its place in the cell, and a bonded neighbour is any atom within about 1.3 times the sum of the covalent radii, which at a saddle can be a mere contact. An atom's moment is that within its Voronoi cell. A slab's gap and edges are those of the whole thin slab at its k-points, surface states and underside included, so they aren't the material's own. Those points omit Γ, so they can overstate even the slab's gap, and serve only to compare states. The dipole is the whole cell's, and is positive where its positive end is on top. Bader's charges are left out where their basins were doubtful, and on a slab with covalent bonds between like atoms, where their signs can mislead. Hirshfeld's are on another scale, and are usually several times smaller. ", "each": [{"state": "As in the top atomic layer", "formula": "Si₂₂₃AsH₃₂", "forms_relaxed_by_dft": 2, "bonded_neighbours_Å": {"As11": "Si12 2.41, Si23 2.45, Si27 2.45"}, "hirshfeld_charges_e": {"As11": -0.04}, "moments_muB": {"cell": 1.0, "Si6": 0.53, "Si12": 0.42, "Si5": -0.4, "Si7": 0.15}, "gap_eV": {"r²SCAN+rVV10": 0.36}, "band_edges_from_the_vacuum_eV": {"r²SCAN+rVV10": {"highest_filled": -5.08, "lowest_empty": -4.71}}, "dipole_e_Å": -0.24, "positions_Å": "As11 8.66 7.92 24.25; Si12 11.00 7.92 23.67; Si23 8.07 6.00 22.84; Si27 8.06 9.84 22.84"}, {"state": "As in the second atomic layer", "formula": "Si₂₂₃AsH₃₂", "forms_relaxed_by_dft": 5, "bonded_neighbours_Å": {"As23": "Si11 2.40, Si39 2.43, Si38 2.49, Si7 2.53"}, "hirshfeld_charges_e": {"As23": 0.01}, "moments_muB": {"cell": 1.0, "Si2": 0.5, "Si1": -0.4, "Si8": 0.27, "Si11": 0.15}, "gap_eV": {"r²SCAN+rVV10": 0.36, "HSE06-D3(BJ)": 0.47}, "band_edges_from_the_vacuum_eV": {"r²SCAN+rVV10": {"highest_filled": -5.11, "lowest_empty": -4.75}, "HSE06-D3(BJ)": {"highest_filled": -5.07, "lowest_empty": -4.6}}, "dipole_e_Å": -0.33, "positions_Å": "Si7 8.65 3.94 24.36; Si11 8.98 8.01 23.49; As23 8.06 5.88 22.86; Si38 5.88 5.96 21.64; Si39 9.96 5.92 21.34"}, {"state": "As in the third atomic layer (between the dimer rows)", "formula": "Si₂₂₃AsH₃₂", "forms_relaxed_by_dft": 3, "bonded_neighbours_Å": {"As38": "Si54 2.48, Si58 2.48, Si22 2.50, Si23 2.51"}, "hirshfeld_charges_e": {"As38": 0.03}, "moments_muB": {"cell": 1.0, "Si13": 0.5, "Si14": -0.39, "Si8": 0.19, "Si11": 0.17}, "gap_eV": {"r²SCAN+rVV10": 0.18, "HSE06-D3(BJ)": 0.25}, "band_edges_from_the_vacuum_eV": {"r²SCAN+rVV10": {"highest_filled": -5.01, "lowest_empty": -4.83}, "HSE06-D3(BJ)": {"highest_filled": -4.94, "lowest_empty": -4.7}}, "dipole_e_Å": -0.41, "positions_Å": "Si22 3.76 6.02 22.90; Si23 8.13 5.82 22.92; As38 5.95 5.93 21.70; Si54 5.92 3.90 20.28; Si58 5.96 7.96 20.28"}, {"state": "As in the third atomic layer (under a dimer row)", "formula": "Si₂₂₃AsH₃₂", "forms_relaxed_by_dft": 2, "bonded_neighbours_Å": {"As39": "Si59 2.41, Si55 2.41, Si23 2.45, Si24 2.45"}, "hirshfeld_charges_e": {"As39": 0.02}, "moments_muB": {"cell": 1.0, "Si13": 0.47, "Si2": 0.46, "Si14": -0.45, "Si1": -0.44}, "gap_eV": {"r²SCAN+rVV10": 0.35, "HSE06-D3(BJ)": 0.47}, "band_edges_from_the_vacuum_eV": {"r²SCAN+rVV10": {"highest_filled": -5.05, "lowest_empty": -4.7}, "HSE06-D3(BJ)": {"highest_filled": -5.0, "lowest_empty": -4.53}}, "dipole_e_Å": -0.35, "positions_Å": "Si23 8.05 5.86 22.91; Si24 11.75 6.01 22.92; As39 9.90 5.94 21.31; Si55 9.88 3.89 20.05; Si59 9.91 7.99 20.05"}, {"state": "As in the fourth atomic layer (between the dimer rows)", "formula": "Si₂₂₃AsH₃₂", "forms_relaxed_by_dft": 3, "bonded_neighbours_Å": {"As58": "Si75 2.47, Si42 2.48, Si38 2.48, Si74 2.49"}, "hirshfeld_charges_e": {"As58": 0.03}, "moments_muB": {"cell": 1.0, "Si13": 0.5, "Si14": -0.4, "Si16": 0.18, "Si11": 0.18}, "gap_eV": {"r²SCAN+rVV10": 0.17, "HSE06-D3(BJ)": 0.24}, "band_edges_from_the_vacuum_eV": {"r²SCAN+rVV10": {"highest_filled": -5.01, "lowest_empty": -4.84}, "HSE06-D3(BJ)": {"highest_filled": -4.94, "lowest_empty": -4.7}}, "dipole_e_Å": -0.49, "positions_Å": "Si38 5.95 5.87 21.74; Si42 5.95 9.94 21.74; As58 5.96 7.91 20.32; Si74 3.97 7.91 18.84; Si75 7.95 7.91 18.84"}, {"state": "As in the fourth atomic layer (under a dimer row)", "formula": "Si₂₂₃AsH₃₂", "forms_relaxed_by_dft": 2, "bonded_neighbours_Å": {"As59": "Si76 2.42, Si75 2.43, Si43 2.47, Si39 2.47"}, "hirshfeld_charges_e": {"As59": 0.0}, "moments_muB": {"cell": 1.0, "Si13": 0.53, "Si14": -0.41, "Si11": 0.28, "Si3": 0.15}, "gap_eV": {"r²SCAN+rVV10": 0.28, "HSE06-D3(BJ)": 0.38}, "band_edges_from_the_vacuum_eV": {"r²SCAN+rVV10": {"highest_filled": -5.03, "lowest_empty": -4.75}, "HSE06-D3(BJ)": {"highest_filled": -4.98, "lowest_empty": -4.61}}, "dipole_e_Å": -0.41, "positions_Å": "Si39 9.90 5.84 21.47; Si43 9.90 9.99 21.46; As59 9.92 7.92 20.14; Si75 7.86 7.92 18.86; Si76 11.97 7.91 18.86"}, {"state": "As in the sixth atomic layer", "formula": "Si₂₂₃AsH₃₂", "forms_relaxed_by_dft": 2, "bonded_neighbours_Å": {"As87": "Si102 2.44, Si75 2.45, Si71 2.46, Si103 2.47"}, "hirshfeld_charges_e": {"As87": 0.03}, "moments_muB": {"cell": 1.0, "Si13": 0.53, "Si14": -0.38, "Si3": 0.17, "Si8": 0.17}, "gap_eV": {"r²SCAN+rVV10": 0.21, "HSE06-D3(BJ)": 0.27}, "band_edges_from_the_vacuum_eV": {"r²SCAN+rVV10": {"highest_filled": -5.02, "lowest_empty": -4.81}, "HSE06-D3(BJ)": {"highest_filled": -4.96, "lowest_empty": -4.69}}, "dipole_e_Å": -0.63, "positions_Å": "Si71 7.86 3.90 18.93; Si75 7.90 7.97 18.93; As87 7.88 5.94 17.56; Si102 5.88 5.94 16.16; Si103 9.95 5.94 16.23"}, {"state": "As in the ninth atomic layer", "formula": "Si₂₂₃AsH₃₂", "forms_relaxed_by_dft": 3, "bonded_neighbours_Å": {"As139": "Si151 2.45, Si122 2.45, Si155 2.45, Si123 2.46"}, "hirshfeld_charges_e": {"As139": 0.03}, "moments_muB": {"cell": 1.0, "Si13": 0.5, "Si14": -0.39, "Si16": 0.17, "Si3": 0.16}, "gap_eV": {"r²SCAN+rVV10": 0.18}, "band_edges_from_the_vacuum_eV": {"r²SCAN+rVV10": {"highest_filled": -5.02, "lowest_empty": -4.83}}, "dipole_e_Å": -1.01, "positions_Å": "Si122 5.88 7.92 14.93; Si123 9.95 7.92 14.98; As139 7.93 7.92 13.58; Si151 7.92 5.88 12.22; Si155 7.92 9.95 12.22"}]}, "notes_on_the_results": {"doubts": ["In at least one state a bare dimer is flat, with opposed spins, where the clean face's are buckled. ", "In the deep reference an unpaired carrier is trapped on Si13, 13.1 Å from the dopant. So that is no neutral dopant in the bulk, and each value depends on the reference's depth, through the two charges' attraction.", "The single point of the state “As in the top atomic layer” has a force of 0.38 eV/Å, where the run that made its structure had 0.02.", "The single point of the state “As in the fourth atomic layer (under a dimer row)” has a force of 0.39 eV/Å, where the run that made its structure had 0.02.", "The single point of the state “As in the sixth atomic layer” has a force of 0.36 eV/Å, where the run that made its structure had 0.01."]}, "run_times": ["r²SCAN+rVV10 relaxation in VASP, with the learned potential PET-MAD choosing the steps, 22 runs (256 atoms): 2,818 to 31,658 s each on 32 vCPUs (AMD EPYC, Intel Xeon).", "r²SCAN+rVV10 single point in VASP, after a rough start in RPBE, 22 runs (256 atoms): 2,109 to 28,023 s each on 32 vCPUs (AMD EPYC, Intel Xeon).", "rev-vdW-DF2 single point in VASP, after a rough start in RPBE, 8 runs (256 atoms): 955 to 2,337 s each on 32 vCPUs (AMD EPYC, Intel Xeon).", "RPBE single point in VASP, after a rough start in RPBE, 8 runs (256 atoms): 972 to 1,589 s each on 32 vCPUs (AMD EPYC, Intel Xeon).", "a single point in VASP, with no result as it passed its time limit, 5 runs: 54,004 s each on 32 vCPUs (AMD EPYC, Intel Xeon).", "HSE06-D3(BJ) single point in VASP, after a rough start in RPBE, 6 runs (256 atoms): 13,332 to 50,494 s each on 32 vCPUs (AMD EPYC, Intel Xeon)."]}